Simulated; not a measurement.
{"formula": "Ga2BiAs", "space_group": "R3m", "property": "Bader charges", "method": {"name": "r²SCAN+rVV10, with Bader's analysis of the density", "program": "our DFT code", "known_error": "In our tests on over 100 crystals, our DFT code's and VASP's mean charges of an element differed by 0.01 e in the median, and by about 0.3 e at most, in perchlorates, where our DFT code's match a calculation with all the electrons."}, "notes": ["Sites are numbered by element in the order of the structure's list, and are given only where an element's atoms differ by 0.05 e or more.", "A Bader charge is not an oxidation state: in a salt it's usually smaller, and in an alloy it also counts how the atoms share the space.", "Our own script averages the atoms' charges, and gives any maximum of the density on a bond between two like atoms of a non-metal or metalloid to those atoms.", "Electrons between the atoms, as in an electride, count as an atom's unless the density has a maximum there.", "The values leave out spin–orbit coupling."], "caution": "The crystal's structure or ground state is in some doubt; see the notes after the results.", "values": {"mean_charges_e": {"Ga": 0.51, "Bi": -0.32, "As": -0.7}, "charges_of_unlike_sites_e": {"Ga1": 0.39, "Ga2": 0.63}, "mean_basin_volumes_Å3": {"Ga": 19.7, "Bi": 36.8, "As": 31.2}}, "structure": {"cell": {"a": 4.228, "c": 20.827}, "sites": [["Ga", "3a", 0, 0, 0], ["Ga", "3a", 0, 0, 0.4856], ["Bi", "3a", 0, 0, 0.6167], ["As", "3a", 0, 0, 0.1174]], "relaxed_in": "r²SCAN+rVV10", "starting_structure": "a calculated one from the Materials Project"}, "ground_state": {"method": "r²SCAN+rVV10", "program": "our DFT code", "energy_above_hull_meV_per_atom": 79, "magnetic_order": "none"}, "notes_on_the_results": {"notes": ["The remaining notes are on the crystal's structure and ground state.", "Another structure of this formula, one from the Materials Project in space group P-4m2, lies 11 meV per atom below the crystal."]}, "run_times": {"this_property": ["Our DFT code, r²SCAN+rVV10 single point with Bader charges (4 atoms, 2,048 k-points): 39 s on 4 vCPUs (AMD EPYC)."]}}